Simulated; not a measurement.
{"material": "amorphous Zr₀.₆Al₀.₄O₁.₈ on InSb", "family": "amorphous insulators on silicon, germanium and other cubic channels", "design": {"channel": "InSb", "host": "Zr", "guest": "Al", "share": 0.4, "nitrogen": 0}, "what": "one periodic stack of amorphous Zr₀.₆Al₀.₄O₁.₈ and InSb(001), with two interfaces", "formula": "Al26In48Zr39O129Sb40", "method": "A stack is periodic, with two abrupt interfaces on InSb(001), and has no native oxide, interlayer, hydrogen or fixed charge. Both of the channel's faces end in In. The insulator has just enough extra anions to take the electrons of the faces' cut bonds. The insulator was melted and quenched between the faces by the learned potential PET-MAD, with every mass set to 25 u, under restraints that keep the channel whole, its back bonds free of anions, the anions apart and the film unpolarised. Then r²SCAN relaxed it for up to about eight steps at one k-point, with the channel's inner planes held, and lined up the two sides by the potentials at their atoms. The insulator's edges are medians over 6 cells of the glass alone, which PET-MAD quenched and r²SCAN relaxed. They are from PBE0 with 1/ε∞ of exact exchange, in one snapshot of PET-MAD's zero-point and 300 K vibrations. The channel's edges are HSE06's at r²SCAN's lattice, with the valence edge raised as spin–orbit coupling raises r²SCAN's. The code is our DFT code, but for the channel's lattice and spin–orbit shift and the glass's ε∞, which are VASP's.", "check_against_measurements": {"summary": "This method failed its check, against internal photoemission from one group on 12 channels and photoemission from seven groups on silicon. Between channels, a change in the insulator's conduction edge over the channel's valence edge was 0.68 eV off (root mean square), where 0.5 was allowed and predicting no change gives 0.70. A change of insulator was 0.69 eV off for electrons, against 0.64, and 0.87 for holes, against 0.92. Without silica, both were about twice as far off as predicting no change. Against internal photoemission, the conduction edges of insulators other than silica lay 0.5 eV too low on silicon, on average, and 0.5 eV too high on germanium. Barriers for holes were 0.7 eV too high on average, and Al₂O₃'s and HfO₂'s on silicon 0.9 to 2.3 eV too high. Nine of the alloy channels weren't compared, SiGe among them. The channel's gap, which the barrier for electrons subtracts, is unchecked, as are the density, the permittivity and the bonds.", "properties": {}}, "caveats": ["The potential feels no long-range field, and it sets where the ions near the interface end up, and so the interface's dipole. Melting eight pairs again in r²SCAN moved their mean barriers by up to 0.7 eV, and the standard errors leave that out.", "A stack has a gap if r²SCAN gives it over 0.3 eV at its one k-point. The others are averaged in, and the mean is unsound if they are the majority.", "By our own rule, a cell is partly crystallised if its cations' strongest Bragg peak is over half a perfect crystal's. Glassy ones have 0.15 to 0.4 of it, and some lie between.", "The hybrid's gaps of these glasses can miss those of real films by about 2 eV either way. Silica's is 9.9 eV against a measured 8.9 (Afanas'ev and Stesmans, 2000)."], "caution": "Some of these results are doubtful; see the notes after them.", "this_stack": {"electron_barrier_ev": 2.815, "hole_barrier_ev": 3.249, "r2scan_gap_at_one_k_point_ev": 0.945}, "mean_of_all_stacks": {"electron_barrier_ev": 2.951, "hole_barrier_ev": 3.113, "percent_with_a_gap": 100.0}, "partly_crystallised": false, "strongest_bragg_peak_of_the_cations": 0.166, "mean_atom_of_the_channel_faces": {"bonds_to_insulator_anions": 2.312, "bonds_to_insulator_cations": 0.438, "bonds_along_the_face": 0.0, "share_with_under_four_bonds": 0.0}, "largest_force_left_ev_angstrom": 0.083, "quench_ps": 13.8, "structure_from_learned_potential": {"lattice_angstrom": [[13.113, 0.0, 0.0], [0.0, 13.113, 0.0], [0.0, 0.0, 33.597]], "sites_fractional": [["In", 0.9762, 0.958, 0.4926], ["In", 0.2508, 0.2946, 0.5011], ["In", 0.033, 0.5478, 0.4879], ["In", 0.2468, 0.7529, 0.4625], ["In", 0.4666, 0.967, 0.4763], ["In", 0.7209, 0.2314, 0.4685], ["In", 0.4932, 0.4814, 0.5053], ["In", 0.7609, 0.7759, 0.493], ["Sb", 0.1229, 0.3841, 0.4411], ["Sb", 0.3641, 0.141, 0.4451], ["Sb", 0.1065, 0.8861, 0.4265], ["Sb", 0.3905, 0.609, 0.4407], ["Sb", 0.5999, 0.3847, 0.4364], ["Sb", 0.881, 0.1134, 0.4399], ["Sb", 0.62, 0.862, 0.4365], ["Sb", 0.8676, 0.6289, 0.4424], ["In", 0.999, 0.2494, 0.3917], ["In", 0.2557, 0.012, 0.3903], ["In", 0.9879, 0.7407, 0.3876], ["In", 0.2539, 0.5001, 0.3911], ["In", 0.4915, 0.2453, 0.3897], ["In", 0.7485, 0.9961, 0.391], ["In", 0.4941, 0.7398, 0.3888], ["In", 0.7449, 0.4978, 0.3915], ["Sb", 0.125, 0.125, 0.3415], ["Sb", 0.375, 0.375, 0.3415], ["Sb", 0.125, 0.625, 0.3415], ["Sb", 0.375, 0.875, 0.3415], ["Sb", 0.625, 0.125, 0.3415], ["Sb", 0.875, 0.375, 0.3415], ["Sb", 0.625, 0.625, 0.3415], ["Sb", 0.875, 0.875, 0.3415], ["In", 0.0, 0.0, 0.2927], ["In", 0.25, 0.25, 0.2927], ["In", 0.0, 0.5, 0.2927], ["In", 0.25, 0.75, 0.2927], ["In", 0.5, 0.0, 0.2927], ["In", 0.75, 0.25, 0.2927], ["In", 0.5, 0.5, 0.2927], ["In", 0.75, 0.75, 0.2927], ["Sb", 0.125, 0.375, 0.2439], ["Sb", 0.375, 0.125, 0.2439], ["Sb", 0.125, 0.875, 0.2439], ["Sb", 0.375, 0.625, 0.2439], ["Sb", 0.625, 0.375, 0.2439], ["Sb", 0.875, 0.125, 0.2439], ["Sb", 0.625, 0.875, 0.2439], ["Sb", 0.875, 0.625, 0.2439], ["In", 0.0, 0.25, 0.1952], ["In", 0.25, 0.0, 0.1952], ["In", 0.0, 0.75, 0.1952], ["In", 0.25, 0.5, 0.1952], ["In", 0.5, 0.25, 0.1952], ["In", 0.75, 0.0, 0.1952], ["In", 0.5, 0.75, 0.1952], ["In", 0.75, 0.5, 0.1952], ["Sb", 0.125, 0.125, 0.1464], ["Sb", 0.375, 0.375, 0.1464], ["Sb", 0.125, 0.625, 0.1464], ["Sb", 0.375, 0.875, 0.1464], ["Sb", 0.625, 0.125, 0.1464], ["Sb", 0.875, 0.375, 0.1464], ["Sb", 0.625, 0.625, 0.1464], ["Sb", 0.875, 0.875, 0.1464], ["In", 0.0162, 0.9865, 0.0968], ["In", 0.2469, 0.2482, 0.0993], ["In", 0.0061, 0.4964, 0.0972], ["In", 0.2647, 0.7339, 0.098], ["In", 0.5094, 0.9927, 0.0978], ["In", 0.7558, 0.2442, 0.0995], ["In", 0.5036, 0.5037, 0.0956], ["In", 0.7604, 0.7346, 0.095], ["Sb", 0.1482, 0.3869, 0.0501], ["Sb", 0.3711, 0.1106, 0.0545], ["Sb", 0.1385, 0.8497, 0.0496], ["Sb", 0.4088, 0.6498, 0.0434], ["Sb", 0.6386, 0.3727, 0.051], ["Sb", 0.8884, 0.1229, 0.0545], ["Sb", 0.6275, 0.8646, 0.0443], ["Sb", 0.8719, 0.5974, 0.0446], ["In", 0.9952, 0.2726, 0.0127], ["In", 0.2806, 0.9586, 0.0035], ["In", 0.9928, 0.7383, 0.0034], ["In", 0.3179, 0.4947, 0.0013], ["In", 0.4781, 0.2633, 0.0162], ["In", 0.7904, 0.9731, 0.0108], ["In", 0.5086, 0.8107, 0.9739], ["In", 0.7604, 0.449, 0.9872], ["O", 0.065, 0.5902, 0.6809], ["Al", 0.8216, 0.9626, 0.8302], ["O", 0.2767, 0.1688, 0.6191], ["O", 0.2814, 0.3333, 0.6901], ["Al", 0.2668, 0.6731, 0.6958], ["O", 0.1587, 0.5153, 0.6018], ["Zr", 0.4822, 0.9214, 0.588], ["Zr", 0.8691, 0.8148, 0.6653], ["O", 0.2179, 0.7106, 0.65], ["O", 0.7315, 0.0277, 0.5707], ["O", 0.1982, 0.4763, 0.9664], ["O", 0.3338, 0.7788, 0.7158], ["Zr", 0.7447, 0.0418, 0.6329], ["O", 0.2414, 0.466, 0.8855], ["Zr", 0.175, 0.2366, 0.8287], ["O", 0.8608, 0.9339, 0.6171], ["O", 0.0489, 0.3866, 0.9115], ["O", 0.794, 0.5453, 0.5316], ["Zr", 0.1497, 0.1338, 0.9387], ["O", 0.1136, 0.1583, 0.8774], ["O", 0.6492, 0.0247, 0.7436], ["O", 0.8809, 0.3466, 0.9766], ["Al", 0.7544, 0.1759, 0.8649], ["O", 0.1111, 0.8614, 0.5163], ["Zr", 0.4023, 0.4316, 0.6744], ["O", 0.1814, 0.0707, 0.988], ["Zr", 0.1513, 0.2812, 0.7245], ["Al", 0.1792, 0.4016, 0.9254], ["O", 0.3417, 0.4595, 0.7978], ["O", 0.3485, 0.5654, 0.7016], ["O", 0.4171, 0.1959, 0.7323], ["Zr", 0.3676, 0.5883, 0.7665], ["O", 0.4559, 0.4152, 0.9862], ["Al", 0.5224, 0.1079, 0.8376], ["O", 0.3398, 0.7163, 0.7963], ["Al", 0.5758, 0.9073, 0.7492], ["Zr", 0.058, 0.5757, 0.7376], ["O", 0.0406, 0.0774, 0.6339], ["Zr", 0.9275, 0.885, 0.9348], ["O", 0.9713, 0.6785, 0.5334], ["O", 0.3228, 0.8931, 0.4879], ["Zr", 0.792, 0.3139, 0.6337], ["O", 0.4791, 0.1252, 0.8871], ["O", 0.6122, 0.9293, 0.6236], ["O", 0.7898, 0.9732, 0.9488], ["O", 0.784, 0.3248, 0.5114], ["Al", 0.6734, 0.527, 0.5563], ["O", 0.1102, 0.8266, 0.7229], ["Al", 0.9881, 0.2087, 0.6396], ["O", 0.8245, 0.9196, 0.5032], ["Zr", 0.61, 0.56, 0.8169], ["O", 0.2041, 0.1112, 0.5318], ["O", 0.235, 0.2734, 0.9335], ["O", 0.4493, 0.3728, 0.9012], ["Zr", 0.6258, 0.4266, 0.7186], ["O", 0.418, 0.8146, 0.8715], ["Al", 0.7832, 0.9588, 0.7361], ["Al", 0.9344, 0.3074, 0.9297], ["Zr", 0.9701, 0.0883, 0.8782], ["O", 0.2567, 0.9563, 0.7335], ["O", 0.4971, 0.7964, 0.5604], ["O", 0.3105, 0.284, 0.8543], ["Al", 0.9807, 0.4179, 0.8676], ["Al", 0.4342, 0.8655, 0.8219], ["O", 0.7859, 0.3844, 0.5795], ["O", 0.7494, 0.5782, 0.9521], ["Zr", 0.2352, 0.8498, 0.6173], ["Zr", 0.1091, 0.9641, 0.6953], ["Zr", 0.2444, 0.817, 0.7669], ["Zr", 0.9616, 0.3805, 0.7827], ["O", 0.6926, 0.0777, 0.889], ["O", 0.8306, 0.1009, 0.8296], ["Al", 0.6848, 0.3045, 0.552], ["O", 0.0066, 0.7634, 0.9424], ["O", 0.9128, 0.8791, 0.996], ["O", 0.5225, 0.6512, 0.6188], ["O", 0.8663, 0.7047, 0.7068], ["O", 0.6967, 0.5705, 0.7085], ["O", 0.8497, 0.1656, 0.6371], ["Al", 0.487, 0.6665, 0.5686], ["O", 0.368, 0.4373, 0.6172], ["O", 0.9327, 0.72, 0.6226], ["Al", 0.8249, 0.9253, 0.5589], ["Zr", 0.6997, 0.9362, 0.9034], ["O", 0.7108, 0.7505, 0.6557], ["O", 0.6062, 0.4132, 0.5454], ["Zr", 0.3685, 0.4491, 0.8594], ["O", 0.8379, 0.0842, 0.7324], ["O", 0.7195, 0.6645, 0.7934], ["O", 0.5768, 0.6048, 0.5359], ["O", 0.03, 0.0105, 0.9249], ["Zr", 0.558, 0.1269, 0.7183], ["O", 0.327, 0.92, 0.7997], ["Zr", 0.6732, 0.302, 0.7996], ["O", 0.643, 0.1924, 0.524], ["O", 0.4323, 0.1596, 0.8038], ["O", 0.5484, 0.7009, 0.9265], ["Zr", 0.6381, 0.6108, 0.6495], ["O", 0.0524, 0.3322, 0.8345], ["Al", 0.7336, 0.4104, 0.8928], ["O", 0.4828, 0.2375, 0.9545], ["Al", 0.5247, 0.3666, 0.9443], ["O", 0.4711, 0.27, 0.656], ["O", 0.3932, 0.8575, 0.6356], ["O", 0.4368, 0.0645, 0.674], ["Zr", 0.8634, 0.6505, 0.5756], ["Zr", 0.3391, 0.188, 0.6727], ["O", 0.0453, 0.8779, 0.6474], ["Al", 0.006, 0.9607, 0.6072], ["O", 0.9559, 0.9712, 0.5565], ["Zr", 0.374, 0.2241, 0.9088], ["O", 0.9768, 0.6842, 0.7703], ["O", 0.0576, 0.2402, 0.5925], ["O", 0.8737, 0.9317, 0.7843], ["O", 0.378, 0.8994, 0.9586], ["O", 0.3642, 0.3988, 0.5222], ["Al", 0.6133, 0.0835, 0.5516], ["O", 0.6619, 0.2542, 0.6021], ["O", 0.776, 0.7884, 0.9136], ["O", 0.0409, 0.2364, 0.7675], ["O", 0.2585, 0.2716, 0.7762], ["O", 0.0507, 0.0249, 0.7474], ["Al", 0.6652, 0.7916, 0.8061], ["O", 0.0136, 0.0656, 0.8211], ["O", 0.7193, 0.3079, 0.8594], ["O", 0.6927, 0.5272, 0.871], ["Al", 0.638, 0.8588, 0.666], ["O", 0.8674, 0.4038, 0.8984], ["O", 0.4666, 0.4018, 0.7317], ["Zr", 0.0497, 0.4037, 0.5858], ["Zr", 0.4261, 0.9755, 0.9027], ["O", 0.5515, 0.484, 0.669], ["Zr", 0.3298, 0.0808, 0.765], ["O", 0.9682, 0.5417, 0.5976], ["O", 0.3229, 0.9188, 0.5707], ["O", 0.5156, 0.5913, 0.7724], ["O", 0.69, 0.4578, 0.7769], ["Zr", 0.9192, 0.1326, 0.7749], ["O", 0.0241, 0.2188, 0.9541], ["O", 0.6369, 0.1637, 0.8218], ["O", 0.7052, 0.8496, 0.7563], ["Zr", 0.6981, 0.6592, 0.9101], ["O", 0.7273, 0.3667, 0.6815], ["O", 0.9394, 0.4823, 0.8255], ["Al", 0.8485, 0.4216, 0.5347], ["O", 0.8403, 0.279, 0.7838], ["O", 0.3057, 0.0779, 0.9159], ["O", 0.8856, 0.9476, 0.8762], ["O", 0.238, 0.9544, 0.6605], ["O", 0.1389, 0.7445, 0.5834], ["O", 0.4604, 0.5787, 0.8586], ["O", 0.1541, 0.6536, 0.5012], ["Zr", 0.9858, 0.8335, 0.7604], ["O", 0.9172, 0.9002, 0.7115], ["O", 0.5591, 0.9259, 0.9279], ["O", 0.8765, 0.2035, 0.896], ["O", 0.7457, 0.9357, 0.6812], ["Zr", 0.8074, 0.6121, 0.7465], ["O", 0.791, 0.7862, 0.5576], ["O", 0.7237, 0.5772, 0.6019], ["Zr", 0.0777, 0.6386, 0.6252], ["Zr", 0.2953, 0.4775, 0.5707], ["O", 0.2313, 0.1404, 0.7144], ["O", 0.4889, 0.9776, 0.8442], ["O", 0.0584, 0.2426, 0.6824], ["O", 0.9103, 0.4988, 0.7444], ["O", 0.6378, 0.1315, 0.6651], ["O", 0.4598, 0.9966, 0.7448], ["O", 0.9421, 0.3451, 0.6304], ["O", 0.53, 0.3722, 0.8145], ["O", 0.6566, 0.3892, 0.9366], ["O", 0.5303, 0.1012, 0.5927], ["O", 0.5393, 0.8606, 0.7003], ["O", 0.1423, 0.9659, 0.5857], ["O", 0.1822, 0.367, 0.5524], ["O", 0.2104, 0.0909, 0.8052], ["Al", 0.092, 0.7367, 0.5349], ["Al", 0.5582, 0.1953, 0.6281], ["Zr", 0.385, 0.9194, 0.6919], ["O", 0.7126, 0.8898, 0.8396], ["O", 0.537, 0.8307, 0.7908], ["Zr", 0.159, 0.1272, 0.5905], ["Zr", 0.4148, 0.3121, 0.778], ["O", 0.5345, 0.9879, 0.5317], ["O", 0.3759, 0.5989, 0.5548], ["O", 0.6154, 0.2651, 0.744], ["O", 0.0955, 0.4273, 0.7488], ["Al", 0.4903, 0.7025, 0.8776], ["O", 0.6087, 0.7084, 0.8502], ["Al", 0.1105, 0.0076, 0.7944], ["O", 0.9808, 0.4276, 0.5315], ["O", 0.2028, 0.645, 0.7433], ["O", 0.1101, 0.873, 0.7981], ["Zr", 0.2276, 0.958, 0.5281]]}, "structure_after_r2scan": {"lattice_angstrom": [[13.113, 0.0, 0.0], [0.0, 13.113, 0.0], [0.0, 0.0, 33.597]], "sites_fractional": [["In", 0.9678, 0.9706, 0.4938], ["In", 0.2442, 0.3, 0.5058], ["In", 0.0331, 0.5465, 0.4833], ["In", 0.2385, 0.7644, 0.4659], ["In", 0.4631, 0.9743, 0.478], ["In", 0.7182, 0.2425, 0.4703], ["In", 0.4872, 0.4854, 0.5045], ["In", 0.7581, 0.786, 0.4954], ["Sb", 0.1274, 0.3838, 0.4414], ["Sb", 0.3628, 0.1472, 0.4455], ["Sb", 0.0996, 0.8931, 0.4273], ["Sb", 0.3824, 0.619, 0.4439], ["Sb", 0.5949, 0.3899, 0.4359], ["Sb", 0.876, 0.123, 0.4413], ["Sb", 0.6162, 0.8669, 0.4385], ["Sb", 0.8638, 0.6371, 0.444], ["In", 0.0004, 0.2512, 0.3918], ["In", 0.257, 0.0137, 0.391], ["In", 0.9878, 0.7411, 0.3878], ["In", 0.2565, 0.503, 0.3914], ["In", 0.4911, 0.2446, 0.3893], ["In", 0.7488, 0.9978, 0.3917], ["In", 0.4946, 0.7408, 0.3898], ["In", 0.747, 0.5009, 0.3923], ["Sb", 0.125, 0.125, 0.3415], ["Sb", 0.375, 0.375, 0.3415], ["Sb", 0.125, 0.625, 0.3415], ["Sb", 0.375, 0.875, 0.3415], ["Sb", 0.625, 0.125, 0.3415], ["Sb", 0.875, 0.375, 0.3415], ["Sb", 0.625, 0.625, 0.3415], ["Sb", 0.875, 0.875, 0.3415], ["In", 0.0, 0.0, 0.2927], ["In", 0.25, 0.25, 0.2927], ["In", 0.0, 0.5, 0.2927], ["In", 0.25, 0.75, 0.2927], ["In", 0.5, 0.0, 0.2927], ["In", 0.75, 0.25, 0.2927], ["In", 0.5, 0.5, 0.2927], ["In", 0.75, 0.75, 0.2927], ["Sb", 0.125, 0.375, 0.2439], ["Sb", 0.375, 0.125, 0.2439], ["Sb", 0.125, 0.875, 0.2439], ["Sb", 0.375, 0.625, 0.2439], ["Sb", 0.625, 0.375, 0.2439], ["Sb", 0.875, 0.125, 0.2439], ["Sb", 0.625, 0.875, 0.2439], ["Sb", 0.875, 0.625, 0.2439], ["In", 0.0, 0.25, 0.1952], ["In", 0.25, 0.0, 0.1952], ["In", 0.0, 0.75, 0.1952], ["In", 0.25, 0.5, 0.1952], ["In", 0.5, 0.25, 0.1952], ["In", 0.75, 0.0, 0.1952], ["In", 0.5, 0.75, 0.1952], ["In", 0.75, 0.5, 0.1952], ["Sb", 0.125, 0.125, 0.1464], ["Sb", 0.375, 0.375, 0.1464], ["Sb", 0.125, 0.625, 0.1464], ["Sb", 0.375, 0.875, 0.1464], ["Sb", 0.625, 0.125, 0.1464], ["Sb", 0.875, 0.375, 0.1464], ["Sb", 0.625, 0.625, 0.1464], ["Sb", 0.875, 0.875, 0.1464], ["In", 0.0134, 0.989, 0.0967], ["In", 0.2458, 0.2487, 0.0992], ["In", 0.004, 0.499, 0.0969], ["In", 0.2624, 0.7372, 0.0973], ["In", 0.5077, 0.9941, 0.0976], ["In", 0.7536, 0.2464, 0.0997], ["In", 0.5013, 0.5065, 0.095], ["In", 0.7571, 0.7371, 0.0942], ["Sb", 0.1434, 0.3849, 0.0496], ["Sb", 0.3699, 0.1136, 0.0538], ["Sb", 0.1345, 0.8538, 0.0487], ["Sb", 0.4043, 0.6517, 0.0427], ["Sb", 0.6359, 0.3748, 0.0509], ["Sb", 0.8852, 0.1256, 0.0538], ["Sb", 0.6222, 0.8675, 0.043], ["Sb", 0.8706, 0.6017, 0.0435], ["In", 0.9865, 0.2769, 0.0112], ["In", 0.2686, 0.9726, 0.0028], ["In", 0.9883, 0.7467, 0.0019], ["In", 0.3035, 0.496, 0.0033], ["In", 0.4727, 0.2702, 0.0164], ["In", 0.7834, 0.9788, 0.0097], ["In", 0.4964, 0.8214, 0.9739], ["In", 0.7531, 0.4592, 0.9873], ["O", 0.0532, 0.6133, 0.683], ["Al", 0.8112, 0.9731, 0.8281], ["O", 0.2628, 0.1974, 0.6191], ["O", 0.2708, 0.3521, 0.6922], ["Al", 0.2559, 0.6926, 0.6964], ["O", 0.1468, 0.5273, 0.6054], ["Zr", 0.4703, 0.9363, 0.5891], ["Zr", 0.8506, 0.8351, 0.6645], ["O", 0.2083, 0.728, 0.6503], ["O", 0.7226, 0.0442, 0.5729], ["O", 0.1901, 0.4891, 0.9645], ["O", 0.3208, 0.7985, 0.7166], ["Zr", 0.7334, 0.0594, 0.6347], ["O", 0.231, 0.4746, 0.884], ["Zr", 0.1631, 0.251, 0.8304], ["O", 0.8525, 0.9525, 0.6193], ["O", 0.0379, 0.3964, 0.9106], ["O", 0.7798, 0.5656, 0.5342], ["Zr", 0.1391, 0.1405, 0.938], ["O", 0.0991, 0.1681, 0.8765], ["O", 0.6234, 0.044, 0.7464], ["O", 0.8724, 0.3551, 0.9765], ["Al", 0.7372, 0.186, 0.8646], ["O", 0.1115, 0.8771, 0.5168], ["Zr", 0.3906, 0.4504, 0.6768], ["O", 0.1648, 0.0831, 0.989], ["Zr", 0.1368, 0.2977, 0.7248], ["Al", 0.1688, 0.412, 0.9244], ["O", 0.3284, 0.478, 0.7978], ["O", 0.3371, 0.5843, 0.7037], ["O", 0.4001, 0.213, 0.7326], ["Zr", 0.355, 0.6097, 0.7684], ["O", 0.4453, 0.4218, 0.9879], ["Al", 0.503, 0.1161, 0.8368], ["O", 0.3304, 0.7416, 0.7984], ["Al", 0.55, 0.9238, 0.7509], ["Zr", 0.0505, 0.5911, 0.7395], ["O", 0.0316, 0.0936, 0.6349], ["Zr", 0.9168, 0.891, 0.9326], ["O", 0.9499, 0.7193, 0.5361], ["O", 0.317, 0.9054, 0.4893], ["Zr", 0.7833, 0.3335, 0.6354], ["O", 0.4642, 0.133, 0.887], ["O", 0.6019, 0.9469, 0.6254], ["O", 0.7829, 0.9825, 0.9479], ["O", 0.7745, 0.347, 0.5104], ["Al", 0.6579, 0.546, 0.5581], ["O", 0.1022, 0.8422, 0.7204], ["Al", 0.9763, 0.2249, 0.6395], ["O", 0.8154, 0.9312, 0.5049], ["Zr", 0.596, 0.5771, 0.8185], ["O", 0.2039, 0.1413, 0.5312], ["O", 0.2227, 0.2832, 0.933], ["O", 0.4368, 0.3848, 0.9026], ["Zr", 0.6166, 0.4448, 0.7206], ["O", 0.4011, 0.8246, 0.873], ["Al", 0.7488, 0.9828, 0.7397], ["Al", 0.923, 0.317, 0.9289], ["Zr", 0.9557, 0.0991, 0.8781], ["O", 0.2375, 0.9749, 0.7331], ["O", 0.4828, 0.8116, 0.5613], ["O", 0.3004, 0.2946, 0.8547], ["Al", 0.9683, 0.4292, 0.8673], ["Al", 0.4056, 0.8685, 0.8213], ["O", 0.785, 0.3967, 0.5796], ["O", 0.7385, 0.5899, 0.9527], ["Zr", 0.2175, 0.8691, 0.6168], ["Zr", 0.097, 0.9851, 0.6929], ["Zr", 0.2241, 0.836, 0.7665], ["Zr", 0.9442, 0.3962, 0.7821], ["O", 0.6796, 0.0898, 0.8912], ["O", 0.8121, 0.1115, 0.8289], ["Al", 0.681, 0.3215, 0.553], ["O", 0.9984, 0.771, 0.941], ["O", 0.9027, 0.8823, 0.9943], ["O", 0.509, 0.6689, 0.6205], ["O", 0.8466, 0.7614, 0.7181], ["O", 0.6938, 0.5893, 0.7105], ["O", 0.8387, 0.1841, 0.6385], ["Al", 0.4685, 0.6822, 0.5704], ["O", 0.3597, 0.454, 0.6196], ["O", 0.9176, 0.7341, 0.6274], ["Al", 0.813, 0.9401, 0.5603], ["Zr", 0.6888, 0.9478, 0.9029], ["O", 0.6967, 0.7687, 0.6588], ["O", 0.5994, 0.4279, 0.5472], ["Zr", 0.3599, 0.4592, 0.8592], ["O", 0.8144, 0.1013, 0.7327], ["O", 0.7058, 0.682, 0.7946], ["O", 0.5559, 0.6161, 0.5383], ["O", 0.0187, 0.019, 0.9236], ["Zr", 0.5386, 0.1464, 0.718], ["O", 0.3038, 0.9377, 0.8003], ["Zr", 0.656, 0.314, 0.8009], ["O", 0.6409, 0.2076, 0.5261], ["O", 0.415, 0.1722, 0.8037], ["O", 0.5372, 0.7112, 0.9274], ["Zr", 0.6241, 0.6289, 0.6512], ["O", 0.0375, 0.3436, 0.8333], ["Al", 0.7213, 0.4221, 0.8932], ["O", 0.4738, 0.247, 0.9544], ["Al", 0.514, 0.3774, 0.9451], ["O", 0.4621, 0.2861, 0.6585], ["O", 0.3808, 0.8747, 0.6358], ["O", 0.4236, 0.0841, 0.6742], ["Zr", 0.8521, 0.6705, 0.5768], ["Zr", 0.3253, 0.2066, 0.6728], ["O", 0.0625, 0.8923, 0.6392], ["Al", 0.0017, 0.9801, 0.6057], ["O", 0.9443, 0.9839, 0.5573], ["Zr", 0.3636, 0.2347, 0.9095], ["O", 0.9697, 0.7005, 0.7687], ["O", 0.0365, 0.2554, 0.5912], ["O", 0.854, 0.9466, 0.7793], ["O", 0.3668, 0.9106, 0.959], ["O", 0.3556, 0.411, 0.5258], ["Al", 0.6047, 0.1, 0.5532], ["O", 0.6535, 0.2749, 0.6039], ["O", 0.7665, 0.7988, 0.9134], ["O", 0.0177, 0.2531, 0.7641], ["O", 0.2421, 0.285, 0.777], ["O", 0.0343, 0.0419, 0.746], ["Al", 0.6449, 0.8086, 0.8067], ["O", 0.9927, 0.0765, 0.82], ["O", 0.7041, 0.3191, 0.8603], ["O", 0.6803, 0.5396, 0.8715], ["Al", 0.6229, 0.8771, 0.6684], ["O", 0.8554, 0.4152, 0.8985], ["O", 0.4569, 0.4178, 0.7332], ["Zr", 0.0369, 0.4212, 0.5866], ["Zr", 0.4128, 0.9833, 0.9025], ["O", 0.541, 0.5043, 0.6722], ["Zr", 0.3099, 0.0972, 0.7654], ["O", 0.9595, 0.5637, 0.5965], ["O", 0.3122, 0.9415, 0.571], ["O", 0.5028, 0.6087, 0.7736], ["O", 0.6711, 0.4697, 0.7802], ["Zr", 0.9012, 0.1477, 0.7741], ["O", 0.013, 0.2272, 0.9526], ["O", 0.6191, 0.1754, 0.8238], ["O", 0.6792, 0.8698, 0.7582], ["Zr", 0.6872, 0.6706, 0.9107], ["O", 0.717, 0.3829, 0.6838], ["O", 0.9265, 0.4961, 0.8259], ["Al", 0.8386, 0.4429, 0.5344], ["O", 0.8221, 0.2941, 0.7852], ["O", 0.2928, 0.0883, 0.9179], ["O", 0.8744, 0.9571, 0.8742], ["O", 0.2303, 0.9786, 0.6594], ["O", 0.1285, 0.7565, 0.5829], ["O", 0.4507, 0.5911, 0.859], ["O", 0.1344, 0.6641, 0.502], ["Zr", 0.968, 0.8508, 0.7517], ["O", 0.9362, 0.926, 0.6985], ["O", 0.5476, 0.9329, 0.9268], ["O", 0.8633, 0.2142, 0.8955], ["O", 0.7321, 0.9533, 0.6846], ["Zr", 0.7996, 0.6388, 0.7491], ["O", 0.7719, 0.8042, 0.5616], ["O", 0.7088, 0.5912, 0.6044], ["Zr", 0.069, 0.6567, 0.6263], ["Zr", 0.284, 0.4925, 0.5733], ["O", 0.217, 0.1573, 0.7139], ["O", 0.4661, 0.9861, 0.8434], ["O", 0.0526, 0.2619, 0.6802], ["O", 0.8974, 0.52, 0.7452], ["O", 0.6261, 0.1485, 0.6662], ["O", 0.4372, 0.0115, 0.7447], ["O", 0.9329, 0.3653, 0.6328], ["O", 0.5084, 0.3815, 0.8167], ["O", 0.6458, 0.4014, 0.9373], ["O", 0.522, 0.121, 0.5938], ["O", 0.5224, 0.8787, 0.7012], ["O", 0.1337, 0.9968, 0.5815], ["O", 0.1709, 0.3789, 0.5552], ["O", 0.1889, 0.1068, 0.8049], ["Al", 0.078, 0.7535, 0.5348], ["Al", 0.5491, 0.2152, 0.629], ["Zr", 0.3678, 0.9378, 0.6914], ["O", 0.7005, 0.9039, 0.8394], ["O", 0.5155, 0.8441, 0.792], ["Zr", 0.1486, 0.1535, 0.5889], ["Zr", 0.3987, 0.3276, 0.7779], ["O", 0.5262, 0.0039, 0.5337], ["O", 0.3521, 0.621, 0.5598], ["O", 0.5998, 0.28, 0.7453], ["O", 0.0821, 0.4414, 0.7496], ["Al", 0.4773, 0.7153, 0.8789], ["O", 0.5943, 0.7242, 0.8509], ["Al", 0.0907, 0.0215, 0.7932], ["O", 0.9715, 0.4481, 0.5314], ["O", 0.1942, 0.6646, 0.7453], ["O", 0.0887, 0.8874, 0.7951], ["Zr", 0.2231, 0.981, 0.527]]}, "definitions": "The barrier for holes is the channel's valence edge less the insulator's, and that for electrons is the insulator's conduction edge less the channel's. By our own rule, the glass's valence edge passes over one filled level for every 20 anions, which in oxides usually puts it 0.2 to 0.7 eV under the highest, and with nitrogen can put it further. Its conduction edge passes over up to as many empty levels that are spread over fewer than ten atoms.", "notes_on_the_results": {"caveats": ["The channel has next to no gap in this calculation, and any that the real one has would lower the barrier for electrons."]}, "run_times": ["r²SCAN and HSE06 on the channel's crystal in our DFT code (8 atoms): 59 s on 16 vCPUs (AMD EPYC).", "melt, quench and vibrations of the glass with PET-MAD, 6 runs (112 atoms): 2,454 to 3,212 s each on 4 vCPUs (AMD EPYC).", "r²SCAN relaxation of the glass in our DFT code, 6 runs (112 atoms): 98 to 473 s each on 16 vCPUs (AMD EPYC, Intel Xeon).", "levels of the glass in our DFT code, once with HSE06 and twice with dielectric-dependent PBE0, 6 runs (112 atoms): 279 to 484 s each on 16 vCPUs (AMD EPYC, Intel Xeon).", "melt and quench of the insulator on the channel with PET-MAD, 10 runs (282 atoms): 693 to 4,387 s each on 16 vCPUs (AMD EPYC, Intel Xeon).", "r²SCAN relaxation of the stack in our DFT code, 10 runs (282 atoms): 493 to 1,653 s each on 16 vCPUs (AMD EPYC, Intel Xeon)."]}